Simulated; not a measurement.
{"formula": "ScNi", "space_group": "Pnma", "property": "plasma frequency and Fermi velocity", "method": {"name": "r²SCAN", "program": "The DFT code and BoltzTraP2 26.3.1", "known_error": "In our tests on 28 metals, its plasma frequencies missed the measured ones by 13% in the median and were mostly too high, most of all in the magnets Fe and FeSn, at 1.7 and 2.6 times the measured."}, "notes": ["BoltzTraP2 interpolated the bands from 658 irreducible k-points. The sums over the Fermi surface are at 300 K, without spin–orbit coupling. The plasma frequency is Drude's, unscreened. All electrons are taken to have one mean free path λ, which isn't calculated. Correlations that make electrons heavier are left out."], "values": {"plasma_frequency_eV": 3.74, "rms_fermi_velocity_1e5_m_per_s": 3.52, "resistivity_times_mean_free_path_1e-16_ohm_m2": 12.9, "lowest_plasma_frequency_eV": 2.94, "highest_plasma_frequency_eV": 4.27, "resistivity_times_mean_free_path_along_best_axis_1e-16_ohm_m2": 10.5, "resistivity_times_mean_free_path_along_worst_axis_1e-16_ohm_m2": 20.4}, "structure": {"cell": {"a": 6.309, "b": 4.134, "c": 5}, "sites": [["Sc", "4c", 0.1815, 0.25, 0.1391], ["Ni", "4c", 0.0361, 0.25, 0.6379]], "relaxed_in": "r²SCAN", "starting_structure": "a calculated one from the Alexandria database"}, "ground_state": {"method": "r²SCAN", "program": "dft", "energy_above_hull_meV_per_atom": 20, "magnetic_order": "none"}, "notes_on_the_results": {"notes": ["The plasma frequency is 4.27 eV along b, 3.89 along a and 2.94 along c, with a root mean square of 3.74. On their own k-mesh, these sums have 0.70 states per eV and atom at the Fermi level.", "The resistivity times λ is 10.5 × 10⁻¹⁶ Ω m² along b, 11.4 along a and 20.4 along c, with a harmonic mean of 12.9.", "The remaining notes are on the crystal's structure and ground state.", "The crystal lies 20 meV per atom above another structure of this formula, a measured one (COD 1523178) in space group Pm-3m."]}, "run_times": {"this_property": ["r²SCAN single point with band energies (8 atoms, 336 k-points, bands at 108 k-points): 15 s on 4 vCPUs (AMD EPYC).", "r²SCAN single point with band energies, 4 runs (8 atoms, 336 k-points): from 8 s (bands at 270 k-points) to 18 s (bands at 658 k-points) on 16 vCPUs, summing to 47 s.", "BoltzTraP2, band interpolation and Boltzmann transport, 3 runs (8 atoms): from 4 s (4 bands, 108 irreducible k-points) to 5 s (6 bands, 658 irreducible k-points) on 4 vCPUs (AMD EPYC), summing to 14 s.", "Together these used 14 vCPU-minutes."]}}